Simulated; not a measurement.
{"formula": "K2Li2NpO4", "space_group": "C2/m", "property": "refractive index and optical absorption", "method": {"name": "r²SCAN by independent particles, moved to HSE06's gap, without excitons, local fields, phonons or spin–orbit coupling", "program": "dft", "known_error": "We have no test on magnets, and in our tests on 54 other crystals with direct gaps over 1.2 eV, it missed the refractive index measured below the gap by 3% on average."}, "notes": ["Spin–orbit coupling, which is left out, splits a partly filled f shell, and may change the gap and this spectrum markedly.", "The onsets share the error of HSE06's gap. We have no test on such magnets, and in our tests on four magnetic dioxides of actinides HSE06 missed the measured gap by 0.3 eV on average.", "The remaining notes are on the crystal's structure and ground state.", "A partly filled 5f shell has several states in r²SCAN, and a calculation can end in one that is up to 0.1 eV per atom above the lowest, with another gap and another ranking of the magnetic orders.", "The ground state's moments on neptunium are the spins alone, without the orbital moments that spin–orbit coupling brings. The real moments on neptunium, and their order, may be quite different, or they may vanish.", "r²SCAN puts the filled 5f levels of neptunium too high and the empty ones too low, so the real gap may be much wider than r²SCAN's, as it was by 1.5 to 2 eV in our tests of three dioxides.", "With spin–orbit coupling a gap in r²SCAN is usually too narrow, so it needn't be nearer the real one than the gap without.", "r²SCAN can choose the wrong magnetic order, or give one to a crystal that really has none."], "caution": "Some of these results are doubtful; see the notes after them.", "structure": {"cell": {"a": 12.398, "b": 3.485, "c": 6.447, "beta": 112.24}, "sites": [["K", "4i", 0.1397, 0, 0.5683], ["Li", "4i", 0.3165, 0, 0.0202], ["Np", "2a", 0, 0, 0], ["O", "4i", 0.1938, 0, 0.1362], ["O", "4i", 0.4824, 0, 0.2153]], "relaxed_in": "r²SCAN", "starting_structure": "a calculated one from the Alexandria database"}, "values": {"refractive_index_at_long_wavelengths": 1.76, "electronic_permittivity": 3.11, "refractive_index_at_589_nm": 1.79, "refractive_index_at_589_nm_by_polarisation": {"at 12° from c": 1.74, "at 10° from a": 1.8, "along b": 1.83}, "birefringence_at_long_wavelengths": 0.082, "birefringence_at_589_nm": 0.092, "abbe_number": 41, "onset_of_direct_absorption_at_1_per_μm_eV": 4.56, "onset_above_band_gap_eV": 0.98, "onset_of_direct_absorption_at_10_per_μm_eV": 4.61, "direct_absorption_at_589_nm_per_μm": 0, "efficiency_of_an_ideal_solar_cell_0.5_μm_thick_by_direct_absorption_percent": 0.1}, "ground_state": {"method": "r²SCAN", "program": "dft", "energy_above_hull_meV_per_atom": 26, "magnetic_order": "antiferromagnetic"}, "notes_on_the_results": {"notes": ["Every transition is moved up by 2.06 eV, which makes the least direct gap 3.62 eV, as in HSE06. The band gap in HSE06 is 3.58 eV, and without phonons nothing is absorbed between the two.", "The transition across r²SCAN's least direct gap is forbidden or nearly so: its Kane energy 2|p|²/m is under 0.01 eV. No transition at that point up to 3.0 eV higher has a mean Kane energy of 1 eV.", "Direct absorption that is under 1 per μm, but can still matter in a thick piece, begins at the least direct gap of 3.62 eV.", "Some polarisation reaches 1 per μm at 3.83 eV, but from 4.28 to 4.54 eV none does, and only at 5.48 eV do they all. The first polarisation lies along b and the last at 37° from a, 88° apart. In between, the strongest absorption falls back to 0.23 per μm, at 4.11 eV.", "Up to 11 eV, the mean ε₂, smoothed by 0.1 eV, has peaks of 0.66 at 4.7 eV, 0.63 at 5.6 eV, 3.5 at 8.0 eV and 3.7 at 8.5 eV.", "The shift exceeds the gap that it corrects, so the strength of the absorption near the edge is uncertain. Where that absorption is strong, the index is uncertain too, even at long wavelengths. In a magnet one shift for all transitions is crude, and those within an ion's own shell, which colour many such crystals, are missing. With Np, spin–orbit coupling could lower the edge by anything from almost nothing to about 1.2 eV, and no value from this spectrum is corrected for that. If p, d or f levels of Np form a band edge, spin–orbit coupling mixes them, which can brighten a weak or forbidden transition, though not one that parity forbids, and can shrink the spread between polarisations. r²SCAN misplaces the f levels of Np, so the transitions from or to them are unreliable.", "A weaker band lies below the main absorption, and the onset at 1 per μm may be either's."]}, "run_times": {"this_property": ["HSE06 single point with band energies, 2 runs (18 atoms, 36 k-points, bands at 6 k-points, spin-polarised): 11 to 17 min each on 16 vCPUs.", "PBEsol+U single point, 2 runs (18 atoms, 12 k-points, spin-polarised): 11 s to 2.0 min each on 4 vCPUs (Intel Xeon).", "PBEsol+U search for the lowest filling of the orbitals (18 atoms, 12 k-points, spin-polarised, light settings): 3.4 min on 4 vCPUs (Intel Xeon).", "r²SCAN single point with independent-particle optics, 2 runs (18 atoms, 150 k-points, spin-polarised): 3.4 min (1 k-point for the optics, 51 empty bands) and 9.3 min (80 empty bands, k·p interpolation between the k-points) on 16 vCPUs.", "Together these used 11 vCPU-hours."]}}